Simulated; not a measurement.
{"formula": "Co2PtNb4Se12", "space_group": "C2/m", "property": "relaxed structure and formation energy", "method": {"name": "r²SCAN+rVV10", "program": "dft", "known_error": "On layered crystals in our tests, it missed measured formation enthalpies by 0.08 eV per atom and volumes by 1.9% on average. Its competing phases and elements may have used any of our builds. Put on one zero, their energies agreed within 0.13 meV per atom in nine of ten, but about one magnetic run in fifty ended in another state."}, "notes": ["The values with spin–orbit coupling rest on a further run, with no atom moved. All the others leave it out.", "The hull is built from a list of measured and predicted phases of these elements, in the same method. Most of those were relaxed by a learned potential and then loosely by DFT, which in a few left the potential's cell as it was.", "In our tests the cohesive energies of 22 transition metals missed by 0.4 eV per atom on average, and a compound carries its elements' errors in proportion.", "A label such as Nb1 counts that element's sites, in the structure's order.", "Our list of phases has no other structure of this formula, so none was compared."], "caution": "Some of these results are doubtful; see the notes after them.", "values": {"formation_energy_eV_per_atom": -0.795, "energy_above_hull_meV_per_atom": 0, "cohesive_energy_eV_per_atom": 4.77, "band_gap_eV": 0.0, "states_at_fermi_level_per_eV_per_atom": 0.15, "unenhanced_sommerfeld_coefficient_mJ_per_K2_per_mol_of_atoms": 0.35, "density_g_per_cm3": 6.69, "volume_Å3_per_atom": 21.32, "magnetic_order": "none", "formation_energy_with_spin_orbit_eV_per_atom": -0.792, "band_gap_with_spin_orbit_eV": 0.0, "states_at_fermi_level_with_spin_orbit_per_eV_per_atom": 0.15, "dimensions_of_bonding": 2, "is_polar": false, "nearest_neighbours_Å": {"Co–Se": 2.34, "Pt–Se": 2.44, "Nb–Se": 2.52}, "neighbours": {"Co": "5 Se (1 at 2.34, 2 at 2.36 and 2 at 2.40 Å) and 4 Nb (2 at 2.89 and 2 at 3.01 Å) [distorted CoSe₅ square pyramid]", "Pt": "4 Se (2 at 2.44 and 2 at 2.46 Å) and 4 Nb at 3.26 Å [PtSe₄ square]", "Nb1": "6 Se (3 at 2.54, 2 at 2.61 and 1 at 2.71 Å), 2 Co at 2.89 Å and 2 Nb at 3.40 Å [NbSe₆ octahedron, angles 81 to 102°]", "Nb2": "6 Se at 2.52 to 2.63 Å, 2 Co at 3.01 Å, 2 Pt at 3.26 Å and 2 Nb at 3.40 Å [NbSe₆ trigonal prism]", "Se1 and Se3": "1 Pt at 2.44 to 2.46 Å and 2 Nb at 2.60 to 2.61 Å", "Se2": "3 Nb (2 at 2.61 and 1 at 2.71 Å)", "Se4": "2 Co at 2.36 Å and 1 Nb at 2.52 Å", "Se5": "1 Co at 2.34 Å and 2 Nb at 2.54 Å", "Se6": "2 Co at 2.40 Å and 2 Nb at 2.54 and 2.63 Å"}, "shortest_distances_of_other_pairs_Å": {"Co–Co": 3.4, "Pt–Pt": 3.4}, "lowest_mixture_of_other_formulas": [{"formula": "CoNb4Se8", "space_group": "P6_3/mmc", "share_of_atoms": 0.456, "formation_energy_eV_per_atom": -0.971, "structure_is_from": "the Materials Project"}, {"formula": "Nb2Pt3Se8", "space_group": "Pbam", "share_of_atoms": 0.228, "formation_energy_eV_per_atom": -0.736, "structure_is_by_analogy": true}, {"formula": "CoSe2", "space_group": "Pnnm", "share_of_atoms": 0.21, "formation_energy_eV_per_atom": -0.363, "structure_is_from": "the Materials Project"}, {"formula": "NbSe2", "space_group": "P6_3/mmc", "share_of_atoms": 0.105, "formation_energy_eV_per_atom": -1.009, "structure_is_from": "the Materials Project"}], "energy_above_that_mixture_meV_per_atom": -2}, "structure": {"cell": {"a": 13.11, "b": 3.401, "c": 19.231, "beta": 109.13}, "sites": [["Co", "4i", 0.2283, 0, 0.282], ["Pt", "2a", 0, 0, 0], ["Nb", "4i", 0.2585, 0, 0.594], ["Nb", "4i", 0.3789, 0, 0.8512], ["Se", "4i", 0.038, 0, 0.8838], ["Se", "4i", 0.1275, 0, 0.4522], ["Se", "4i", 0.1929, 0, 0.073], ["Se", "4i", 0.1873, 0, 0.7646], ["Se", "4i", 0.3768, 0, 0.3907], ["Se", "4i", 0.4018, 0, 0.7204]], "relaxed_in": "r²SCAN+rVV10", "before_relaxation": {"source": "a calculated one from the Open Quantum Materials Database", "space_group": "C2/m", "cell": {"a": 13.632, "b": 3.412, "c": 19.331, "beta": 109.3}, "sites": [["Co", "4i", 0.2268, 0, 0.2819], ["Pt", "2a", 0, 0, 0], ["Nb", "4i", 0.2575, 0, 0.593], ["Nb", "4i", 0.3806, 0, 0.8518], ["Se", "4i", 0.0355, 0, 0.8827], ["Se", "4i", 0.1295, 0, 0.4517], ["Se", "4i", 0.1883, 0, 0.0718], ["Se", "4i", 0.1932, 0, 0.766], ["Se", "4i", 0.3738, 0, 0.3894], ["Se", "4i", 0.399, 0, 0.72]]}}, "notes_on_the_results": {"notes": ["DFT reaches this structure both by itself and after a learned potential has taken the relaxation's first steps. No distortion of lower symmetry was looked for, except any that an order of spins or orbitals brings, so the crystal may be unstable against one.", "The states at the Fermi level are averaged over about 0.1 eV. Its bands overlap so little that this average may be what gives it most of them, so they and the Sommerfeld coefficient are only rough.", "Through its 5 Se, Co shares edges with 2 Co and 4 Nb. Through its 4 Se, Pt shares edges with 4 Nb. Through its 6 Se, Nb1 shares edges with 2 Co and 4 Nb, and a corner with 1 Nb (Nb–Se–Nb 129°). Through its 6 Se, Nb2 shares edges with 2 Co, 2 Pt and 2 Nb, and a corner with 1 Nb (Nb–Se–Nb 129°).", "The strongest bonds, judged by their lengths, form layers, and the shortest contact between those is Se–Se at 3.47 Å.", "The formation energy is relative to ferromagnetic fcc Co (lower in r²SCAN+rVV10 than its usual form), fcc Pt, bcc Nb and trigonal Se.", "No lower state came from starting with parallel or opposed spins.", "It has no gap, as the valence and conduction bands overlap, by at least 0.08 eV.", "With spin–orbit coupling it has no gap, as the valence and conduction bands overlap by at least 0.06 eV. Without it there is none, as they overlap by at least 0.08 eV. The two overlaps come from different k-points, so a change in them needn't all be the coupling's.", "Its bands, in r²SCAN+rVV10, touch or overlap only slightly, and that functional can close a real gap."]}, "run_times": {"relaxation_and_ground_state": ["The learned potential PET-OMat, first guess at the structure, which DFT may not use (19 atoms): 7 s on 4 vCPUs (Intel Xeon).", "r²SCAN+rVV10 single point, 16 runs: from 10 s (19 atoms, 40 k-points, spin-polarised) to 2.2 min (38 atoms, 54 k-points, spin-polarised, light settings) on 16 vCPUs, summing to 15 min.", "r²SCAN+rVV10 relaxation, 4 runs (19 atoms): from 18 s (45 k-points, 10 steps) to 41 s (40 k-points, 7 steps) on 16 vCPUs, summing to 1.9 min.", "r²SCAN+rVV10 single point with band energies, 3 runs (19 atoms, 144 k-points): from 28 s (bands at 177 k-points) to 38 s (bands at 40 k-points) on 16 vCPUs, summing to 1.7 min.", "r²SCAN+rVV10 single point with density of states (19 atoms, 100 k-points, 800-point k-mesh for the density of states): 23 s on 16 vCPUs (AMD EPYC).", "r²SCAN+rVV10+SOC single point with density of states (19 atoms, 100 k-points, 800-point k-mesh for the density of states): 33 min on 16 vCPUs (Intel Xeon).", "r²SCAN+rVV10+SOC single point with band energies (19 atoms, 100 k-points, bands at 12 k-points): 51 s on 16 vCPUs (Intel Xeon).", "Together these used 14 vCPU-hours."]}}